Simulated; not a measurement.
{"formula": "Ca3Cr2Si3O12", "space_group": "Ia-3d", "property": "the elastic constants, and the bulk, shear and Young's moduli", "method": {"name": "small strains, starting from the crystal as relaxed in r²SCAN+U (U = 1 eV on Cr)", "program": "our DFT code", "run_in": "r²SCAN+U", "as_run": ["Our DFT code strained the relaxed crystal, in r²SCAN+U."], "in_general": "The cell is strained slightly along each independent direction, its atoms are relaxed, and the elastic constants are read from the stresses, in the ground state's own method and magnetic order. The moduli are Hill's means for a dense polycrystal at 0 K. They say how a perfect crystal gives at first, and nothing of when it yields or breaks. Our DFT code, VASP or ABINIT gives the forces and stresses, and our own scripts fit the constants to them. Outside our DFT code they also relax the atoms, and they correct VASP's stress for its cutoff."}, "notes": ["Our DFT code strained the relaxed crystal, in r²SCAN+U."], "values": {"bulk_modulus_in_GPa": 161, "shear_modulus_in_GPa": 96, "Young's_modulus_in_GPa": 239}, "structure": {"cell": {"a": 12.008}, "sites": [["Ca", "24c", 0.125, 0, 0.25], ["Cr", "16a", 0, 0, 0], ["Si", "24d", 0.375, 0, 0.25], ["O", "96h", 0.0392, 0.0479, 0.6545]], "relaxed_in": "r²SCAN+U (U = 1 eV on Cr)", "starting_structure": "a measured one from the Crystallography Open Database"}, "notes_on_the_results": {"notes": ["Elastic constants in GPa (atoms relaxed under strains of about 1%): C₁₁ = 310, C₁₂ = 86.6, C₄₄ = 86.0.", "A polycrystal, by Hill's mean: bulk modulus 161 GPa, shear modulus 95.5 GPa, Young's modulus 239 GPa, Poisson's ratio 0.25."]}, "run_times": {"this_calculation": ["Our DFT code, r²SCAN+U relaxation in a fixed cell for the elastic constants, 2 runs (80 atoms, 3×3×3 k-mesh, spin-polarised): 4 s (2 steps) and 7 s (5 steps) on one H100 GPU.", "Our DFT code, r²SCAN+U relaxation in a fixed cell for the elastic constants (80 atoms, 3×3×3 k-mesh, spin-polarised, 5 steps): 2.4 min on 16 vCPUs (AMD EPYC).", "Together these used 38 vCPU-minutes and 11 s of an H100."]}}